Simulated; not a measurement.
{"formula": "Zn2GeAs3", "space_group": "Cc", "property": "surface energy and work function", "of": {"face": "(1 3 -1)", "terminations": ["3 As, with Zn2Ge at 0.82 Å beneath it as cut", "Zn2Ge, with 3 As at 0.82 Å beneath it as cut"]}, "method": {"name": "r²SCAN on a slab", "program": "dft", "known_error": "In our r²SCAN tests, work functions were 0.2 eV too low on average and up to 0.7 (37 faces of 16 crystals), and five elements' mean surface energies within 21% of measurement; compounds' are untested."}, "notes": ["The surface stress is rough: in our test on one face of a metal, it went from 0.8 to 1.9 N/m with the mesh and the thickness.", "The cut breaks 4.9 Zn–As (2.43 to 2.46 Å) and 2.4 Ge–As (2.42 to 2.46 Å) bonds per nm², for the two new faces together.", "The slab's two sides differ, so its energy and stress are their means, and any pair of numbers is in the order of the terminations.", "The slab is bare and stoichiometric. A learned potential (PET-OMat) chose its cut and starting positions, from which r²SCAN relaxed it, with its middle held. A reconstruction may have been missed, and no other thickness was tried."], "caution": "Some of these results are doubtful; see the notes after them.", "values": {"mean_surface_energy_J_per_m2": 0.49, "work_function_eV": [5.2, 4.52], "mean_tensile_surface_stress_averaged_over_directions_N_per_m": -0.5, "outer_atoms_move_out_from_slab_middle_A": [{"As": {"least": -0.97, "greatest": 0.43}}, {"Zn": -0.5, "Ge": {"least": -0.46, "greatest": 0.44}}]}, "structure": {"cell": {"a": 6.929, "b": 12.002, "c": 6.826, "beta": 109.23}, "sites": [["Zn", "4a", 0, 0.0828, 0], ["Zn", "4a", 0.0071, 0.2507, 0.5], ["Ge", "4a", 0.0109, 0.4163, 0.0059], ["As", "4a", 0.3761, 0.083, 0.125], ["As", "4a", 0.3795, 0.2491, 0.6216], ["As", "4a", 0.3806, 0.4151, 0.1223]], "relaxed_in": "r²SCAN", "starting_structure": "a calculated one from the Alexandria database", "slab": {"atoms": 48, "thickness_A": 13.0, "surface_cell": {"a": 7.97, "b": 10.5, "gamma": 100.2}}}, "ground_state": {"method": "r²SCAN", "program": "dft", "energy_above_hull_meV_per_atom": 60, "magnetic_order": "none"}, "notes_on_the_results": {"notes": ["Relaxing forms new As–As bonds of 2.42 Å.", "It moves As atoms by up to 1.7 Å, so the values are of a face that has rearranged, and may no longer end as it was cut.", "Another cut of this face gives 0.61 J/m², as the mean of its two sides."]}, "run_times": {"this_property": ["The learned potential PET-OMat, first guess at the structure, which DFT may not use (12 atoms): 11 s on 4 vCPUs (AMD EPYC).", "The learned potential PET-OMat, screening and relaxations of candidate slabs, 3 runs (at most 112 atoms): from 41 s (1 face) to 5.5 min (15 faces) on 16 vCPUs (AMD EPYC), summing to 7.3 min.", "r²SCAN relaxation in a fixed cell, 6 runs (cell with vacuum): from 91 s (24 atoms, 36 k-points, 6 steps) to 7.1 min (48 atoms, 20 k-points, 8 steps) on 16 vCPUs, summing to 28 min.", "r²SCAN single point, 10 runs: from 73 s (24 atoms, 64 k-points, cell with vacuum) to 5.0 min (24 atoms, 440 k-points) on 16 vCPUs (Intel Xeon), summing to 24 min.", "Together these used 16 vCPU-hours.", "These runs were for 6 cuts of its faces together."]}}